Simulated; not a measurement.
{"formula": "Ba3Sr3Mo2N8", "space_group": "P2_12_12_1", "property": "relaxed structure and formation energy", "method": {"name": "r²SCAN", "program": "dft", "known_error": "On compounds other than oxides and halides in our tests, it missed measured formation enthalpies by 0.06 eV per atom and volumes by 1.6% on average. Its competing phases and elements may have used any of our builds. Put on one zero, their energies agreed within 0.13 meV per atom in nine of ten, but about one magnetic run in fifty ended in another state."}, "notes": ["A learned potential took the relaxation's first steps, and DFT finished it. No distortion of lower symmetry was looked for, except any that an order of spins or orbitals brings, so the crystal may be unstable against one.", "The hull is built from a list of measured and predicted phases of these elements, in the same method. Most of those were relaxed by a learned potential and then loosely by DFT, which in a few left the potential's cell as it was.", "In our tests the cohesive energies of 22 transition metals missed by 0.4 eV per atom on average, and a compound carries its elements' errors in proportion.", "A label such as Ba1 counts that element's sites, in the structure's order.", "The formation energy is relative to bcc Ba, fcc Sr (ferromagnetic in r²SCAN, unlike the real metal; the moments lower that metal by about 8 meV per Sr atom), bcc Mo and N₂ molecules.", "Our list of phases has no other structure of this formula, so none was compared.", "The gap in r²SCAN is typically 20 to 30% too narrow, by our tests."], "structure": {"cell": {"a": 9.938, "b": 10.598, "c": 11.959}, "sites": [["Ba", "4a", 0.0574, 0.0213, 0.3658], ["Ba", "4a", 0.0595, 0.5235, 0.6303], ["Ba", "4a", 0.1201, 0.7223, 0.8962], ["Sr", "4a", 0.1276, 0.2166, 0.111], ["Sr", "4a", 0.2178, 0.1261, 0.6464], ["Sr", "4a", 0.2178, 0.6256, 0.3552], ["Mo", "4a", 0.0496, 0.3481, 0.361], ["Mo", "4a", 0.0496, 0.8463, 0.6327], ["N", "4a", 0.0467, 0.9827, 0.0775], ["N", "4a", 0.0491, 0.4762, 0.9319], ["N", "4a", 0.068, 0.243, 0.7865], ["N", "4a", 0.0674, 0.7445, 0.2196], ["N", "4a", 0.1281, 0.2498, 0.4725], ["N", "4a", 0.1329, 0.7468, 0.525], ["N", "4a", 0.181, 0.4059, 0.262], ["N", "4a", 0.1801, 0.9081, 0.7312]], "relaxed_in": "r²SCAN", "before_relaxation": {"source": "a guess, made by putting other elements into another crystal's structure, and relaxing or resizing it with learned potentials", "space_group": "P2_12_12_1", "cell": {"a": 9.938, "b": 10.593, "c": 11.902}, "sites": [["Ba", "4a", 0.0588, 0.0212, 0.3653], ["Ba", "4a", 0.0618, 0.523, 0.6328], ["Ba", "4a", 0.1194, 0.7228, 0.8989], ["Sr", "4a", 0.1259, 0.2163, 0.1093], ["Sr", "4a", 0.2193, 0.1255, 0.6467], ["Sr", "4a", 0.2206, 0.6257, 0.3546], ["Mo", "4a", 0.0514, 0.3476, 0.3609], ["Mo", "4a", 0.0524, 0.8458, 0.6337], ["N", "4a", 0.0458, 0.9809, 0.0759], ["N", "4a", 0.0467, 0.4765, 0.9299], ["N", "4a", 0.0654, 0.2434, 0.7846], ["N", "4a", 0.0663, 0.7452, 0.2207], ["N", "4a", 0.1301, 0.2482, 0.4722], ["N", "4a", 0.1344, 0.7462, 0.5245], ["N", "4a", 0.1826, 0.4064, 0.2617], ["N", "4a", 0.1841, 0.9063, 0.7318]]}}, "values": {"formation_energy_eV_per_atom": -1.128, "energy_above_hull_meV_per_atom": 0, "cohesive_energy_eV_per_atom": 4.94, "band_gap_eV": 2.49, "gap_is_direct": false, "least_direct_gap_eV": 2.5, "density_g_per_cm3": 5.16, "volume_Å3_per_atom": 19.68, "magnetic_order": "none", "dimensions_of_bonding": 3, "is_polar": false, "nearest_neighbours_Å": {"Mo–N": 1.86, "Sr–N": 2.54, "Ba–N": 2.68}, "neighbours": {"Ba1": "8 N at 2.68 to 3.56 Å and 2 Mo at 3.44 and 3.47 Å", "Ba2": "7 N at 2.74 to 3.53 Å and 1 Mo at 3.42 Å [1 more N at 3.64 Å]", "Ba3": "7 N (6 at 2.68 to 2.94 and 1 at 3.59 Å), 2 Mo at 3.39 and 3.49 Å and 1 Sr at 3.55 Å [1 more N at 3.91 Å]", "Sr1": "6 N at 2.62 to 3.07 Å [1 more N at 3.57 Å]", "Sr2": "6 N (5 at 2.55 to 2.74 and 1 at 3.23 Å)", "Sr3": "6 N (5 at 2.54 to 2.72 and 1 at 3.14 Å)", "Mo1 and Mo2": "4 N at 1.86 to 1.87 Å [MoN₄ tetrahedron]", "N1": "1 Mo at 1.87 Å, 3 Sr (1 at 2.64, 1 at 2.74 and 1 at 3.14 Å) and 3 Ba (1 at 2.74, 1 at 3.47 and 1 at 3.59 Å)", "N2": "1 Mo at 1.86 Å, 2 Ba at 2.68 and 2.74 Å and 2 Sr at 2.72 and 3.23 Å", "N3": "1 Mo at 1.87 Å, 2 Sr at 2.56 and 2.67 Å and 3 Ba (1 at 2.83, 1 at 2.88 and 1 at 3.51 Å)", "N4": "1 Mo at 1.87 Å, 3 Sr (1 at 2.54, 1 at 2.68 and 1 at 2.82 Å) and 2 Ba at 2.86 and 3.42 Å", "N5": "1 Mo at 1.86 Å, 1 Sr at 2.61 Å and 4 Ba (3 at 2.68 to 2.94 and 1 at 3.53 Å)", "N6": "1 Mo at 1.86 Å, 3 Sr (1 at 2.55, 1 at 2.62 and 1 at 3.07 Å) and 2 Ba at 2.78 and 3.56 Å", "N7 and N8": "1 Mo at 1.87 Å, 2 Sr at 2.55 to 2.75 Å and 3 Ba at 2.85 to 3.16 Å"}, "shortest_distances_of_other_pairs_Å": {"Sr–Mo": 3.29, "Sr–Sr": 3.59, "Ba–Ba": 3.67}, "lowest_mixture_of_other_formulas": [{"formula": "Ba7Sr5Mo4N16", "space_group": "P2_1", "share_of_atoms": 0.857, "formation_energy_eV_per_atom": -1.125, "structure_is_from": "the Materials Project"}, {"formula": "Sr3MoN4", "space_group": "C2/c", "share_of_atoms": 0.143, "formation_energy_eV_per_atom": -1.124, "structure_is_from": "the Materials Project"}], "energy_above_that_mixture_meV_per_atom": -3}, "notes_on_the_results": {"notes": ["Through its 8 N, Ba1 shares faces with 4 Sr and 1 Mo, edges with 2 Ba, 2 Sr and 2 Mo, and corners with 9 Ba, 3 Sr and 1 Mo. Through its 7 N, Ba2 shares a face with 1 Ba, edges with 1 Ba, 6 Sr and 3 Mo, and corners with 8 Ba, 3 Sr and 1 Mo. Through its 7 N, Ba3 shares faces with 1 Ba and 1 Sr, edges with 3 Ba, 3 Sr and 3 Mo, and corners with 5 Ba, 4 Sr and 1 Mo. Through its 6 N, Sr1 shares faces with 2 Ba and 1 Sr, edges with 3 Ba, 1 Sr and 2 Mo, and corners with 3 Ba, 5 Sr (Sr–N–Sr 95 to 171°) and 2 Mo. Through its 6 N, Sr2 shares faces with 2 Ba, edges with 4 Ba, 2 Sr and 2 Mo, and corners with 3 Ba, 3 Sr (Sr–N–Sr 143 to 147°) and 2 Mo. Through its 6 N, Sr3 shares faces with 1 Ba and 1 Sr, edges with 4 Ba, 1 Sr and 2 Mo, and corners with 4 Ba, 4 Sr (Sr–N–Sr 95 to 164°) and 2 Mo. Through its 4 N, Mo1 shares a face with 1 Ba, edges with 4 Ba and 3 Sr, and corners with 1 Ba and 3 Sr. Through its 4 N, Mo2 shares edges with 4 Ba and 3 Sr, and corners with 2 Ba and 3 Sr.", "The relaxed crystal is itself among the listed phases, one built by analogy with a form of Ba₃Ca₃Mo₂N₈.", "No moments survive from a start with parallel spins.", "The band gap is indirect, from Γ to a point near k = (0, 0, 0.33). At their nearest, the two edges' k-points lie 0.18 Å⁻¹ apart. The least direct gap lies at Γ. Here k is in the reciprocal axes of the conventional cell."]}, "run_times": {"relaxation_and_ground_state": ["The learned potential PET-MAD, first guess at the structure, which DFT may not use (64 atoms): 30 s on 4 vCPUs (AMD EPYC).", "r²SCAN single point, 2 runs (64 atoms): 26 s (8 k-points, spin-polarised) and 30 s (36 k-points) on 16 vCPUs (AMD EPYC).", "r²SCAN relaxation (64 atoms, 8 k-points, 7 steps): 34 s on 16 vCPUs (AMD EPYC).", "r²SCAN single point with band energies, 2 runs (64 atoms, 8 k-points): 27 s (bands at 11 k-points) and 1.7 min (bands at 46 k-points) on 16 vCPUs (AMD EPYC).", "Together these used 60 vCPU-minutes."]}}